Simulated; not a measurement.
{"formula": "Sr5AgGa2", "space_group": "I4/mcm", "property": "orbital make-up of the electronic states", "method": {"name": "r²SCAN, with Löwdin's projections of the states", "program": "our DFT code", "known_error": "In our tests on 61 crystals, our DFT code and VASP agreed within 0.05 eV on a centre and 1 point on a share nine times in ten, but another choice of orbitals often changes a share by 10 to 60% of itself, and typically moves a centre by 0.1 eV, or by 0.3 for an early metal's d and 0.7 for a metal's p."}, "notes": ["Our DFT code projects the states on free atoms' orbitals, made orthogonal by Löwdin's method, and our own script averages over energy, so counts and shares are approximate.", "A shell's centre is the mean energy of the middle 80% of its filled states, over all its element's atoms, and its marks are the means around their 10% and 90% points. Its count includes its share of the bonds, so a formally empty shell has one too.", "Energies are from the Fermi level, and states are counted down to −12 eV, or −17 for Ga 4s and Ga 4p. A shell may have gaps between its marks, so its centre is a mean and needn't be a level. Weight in a distant band can pull a mark far out, and the centre too.", "Densities of states are of both spins, and are converged to about 5%, except beside narrow peaks and in dips. Those at the Fermi level are averaged over about 0.1 eV, so beside a steep edge they take in its tail.", "The rest of the states lies in shells that aren't named, such as most elements' outer s, or in no orbital, as between the atoms. Most metals' empty p shells aren't projected on, so their neighbours' counts and shares take in part of that weight.", "The empty d shell of Sr is projected on for the shares, and not for the counts.", "The d shell of Sr is wide enough to take in part of the neighbours' states, so its weight at the Fermi level can be too high."], "structure": {"cell": {"a": 8.306, "c": 16.568}, "sites": [["Sr", "4c", 0, 0, 0], ["Sr", "16l", 0.1738, 0.6738, 0.1422], ["Ag", "4a", 0, 0, 0.25], ["Ga", "8h", 0.3925, 0.8925, 0]], "relaxed_in": "r²SCAN", "starting_structure": "a calculated one from the Alexandria database"}, "values": {"filled_shells": {"Ag 4d": {"electrons_per_atom": 9.9, "centre_eV": -4.68, "lower_mark_eV": -4.7, "upper_mark_eV": -4.6}, "Ga 4s": {"electrons_per_atom": 1.5, "centre_eV": -5.69, "lower_mark_eV": -7.1, "upper_mark_eV": -2.8}, "Ga 4p": {"electrons_per_atom": 3.1, "centre_eV": -1.11, "lower_mark_eV": -3.5, "upper_mark_eV": -0.2}}, "states_at_the_fermi_level_per_eV_per_atom": 0.67, "mean_states_per_eV_per_atom_in_ranges_from_the_fermi_level": {"−1.5 to 0 eV": 0.64, "−0.3 to 0 eV": 0.91, "0 to 0.3 eV": 0.76, "0 to 1.5 eV": 0.75}, "shares_at_the_fermi_level_percent": {"Sr 4d": 55, "Ga 4p": 27, "the rest": 17}, "states_at_the_fermi_level_per_eV_per_atom_of_its_element": {"Sr 4d": 0.59, "Ag 4d": 0.021, "Ga 4s": 0.01, "Ga 4p": 0.72}}, "ground_state": {"method": "r²SCAN", "program": "our DFT code", "energy_above_hull_meV_per_atom": 22, "magnetic_order": "none"}, "notes_on_the_results": {"notes": ["Within 1.5 eV of the Fermi level the density of states, per eV and atom and averaged over about 0.1 eV, is highest (1.21) at the upper end of that range. Within 1.5 eV of the Fermi level it is lowest (0.26) at −1.30 eV."]}, "run_times": {"this_property": ["Our DFT code, r²SCAN single point with density of states, 2 runs (16 atoms, 5×5×5 k-mesh, 9×9×9 k-mesh for the density of states): 35 to 40 s each on 16 vCPUs.", "Of these, the runs added for the analysis of the shells (methods run: r²SCAN) used 9.3 vCPU-minutes.", "Of these, the runs added for the analysis of the Fermi level (methods run: r²SCAN) used 11 vCPU-minutes.", "A calculation may also rest on runs that weren't added for it."]}}